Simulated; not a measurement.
{"formula": "TbFeO3", "space_group": "Pnma", "property": "relaxed structure and ground state", "method": {"name": "revPBE", "program": "our DFT code", "in_general": "The crystal is relaxed with density functional theory in our DFT code, a plane-wave PAW code, using revPBE, a GGA functional, with spin. DFT starts from a learned potential's guess (PET-MAD or PET-OMat) where that lies near the starting structure, and from the starting structure too where the guess goes far. A few collinear magnetic orders are tried wherever a moment survives, and the relaxation keeps the starting symmetry unless such an order lowers it. All this is at 0 K, for perfectly ordered crystals, without zero-point energy, spin–orbit coupling, a Hubbard U or long-range dispersion forces.", "caveats": ["Holding 4f in the core can leave false steps in formation energy against La and Lu, which keep it in the valence. We haven't measured them in revPBE. A frozen 4f shell overstates the lanthanides' contraction. In our r²SCAN tests against measured cells, insulators' volumes were typically 2% too large with Pr or Nd and 1 to 2% too small with Dy to Tm, against 0.5% too large with Y, La or Lu.", "Our PAW files hold the 4f electrons of Tb in the core, as those of a trivalent ion, so its 4f moments and levels are left out unless a method treats that shell by name."]}, "notes": ["Tb is calculated as trivalent, with its 4f electrons held in the core, so their moment and levels are left out. Its PAW file is pslibrary's, regenerated by Quantum ESPRESSO 7.5's atomic code with an added f projector that was set by agreement with VASP.", "Holding 4f in the core can leave false steps in formation energy against La and Lu, which keep it in the valence. We haven't measured them in revPBE. A frozen 4f shell overstates the lanthanides' contraction. In our r²SCAN tests against measured cells, insulators' volumes were typically 2% too large with Pr or Nd and 1 to 2% too small with Dy to Tm, against 0.5% too large with Y, La or Lu."], "structure": {"cell": {"a": 5.699, "b": 7.727, "c": 5.346}, "sites": [["Tb", "4c", 0.0711, 0.25, 0.4799], ["Fe", "4a", 0, 0, 0], ["O", "4c", 0.4609, 0.25, 0.6119], ["O", "8d", 0.1946, 0.5576, 0.6952]], "relaxed_in": "revPBE", "starting_structure": "a measured one from the Crystallography Open Database", "before_relaxation": {"space_group": "Pnma", "cell": {"a": 5.602, "b": 7.635, "c": 5.326}, "sites": [["Tb", "4c", 0.066, 0.25, 0.4815], ["Fe", "4a", 0, 0, 0], ["O", "4c", 0.458, 0.25, 0.61], ["O", "8d", 0.194, 0.553, 0.692]]}}, "values": {"volume_Å3_per_atom": 11.77, "density_g_per_cm3": 7.41, "formation_energy_eV_per_atom": -2.272, "band_gap_eV": 0.71, "least_direct_gap_eV": 0.71, "magnetic_order_without_4f_moments": "antiferromagnetic", "net_spin_moment_without_4f_moments_μB_per_formula_unit": 0.0, "largest_atomic_spin_moment_without_4f_moments_μB": 3.59}, "measured": ["Measured at an unlisted temperature: a = 5.602 Å, b = 7.635 Å and c = 5.326 Å (Bertaut et al., Solid State Communications, 1967; COD 1008091). The relaxed volume is 3.3% larger. In the measured cell, the relaxed fractional coordinates put every atom within 0.04 Å of its measured place."], "notes_on_the_results": {"notes": ["Relaxed TbFeO₃: space group Pnma, 20 atoms in the primitive cell, 11.77 Å³ per atom, 7.41 g/cm³", "Neighbours: Tb has 8 O at 2.27 to 2.73 Å [1 more O at 3.23 Å]. Fe has 6 O (2 at 2.02, 2 at 2.03 and 2 at 2.08 Å) [FeO₆ octahedron]. O1 has 2 Fe at 2.03 Å (143° apart) and 2 Tb at 2.27 and 2.33 Å. O2 has 2 Fe at 2.02 and 2.08 Å (145° apart) and 3 Tb (1 at 2.32, 1 at 2.51 and 1 at 2.73 Å). The shortest Tb–Fe distance is 3.12 Å, Tb–Tb 3.76 Å and Fe–Fe 3.86 Å.", "Formation energy: −2.272 eV per atom, from hcp Tb (space group P6_3/mmc), ferromagnetic bcc Fe (space group Im-3m) and O₂ molecules.", "Magnetism: antiferromagnetic, with no net moment. Spins are opposed in all of the Fe–Fe pairs at 3.86 Å and in all at 3.91 Å. The spins form alternating (110) layers, 2.3 Å apart. The pairs that O bridges at over 140° are Fe–O–Fe at 3.86 Å (143°) and 3.91 Å (145°), all opposed. The moments within atomic spheres, whose radii are about 0.4 of each atom's shortest bond and so grow with it, are Fe ±3.59 μB. Tb's 4f moment is left out, since its 4f electrons are held in the core.", "This is the lowest state found from 30 collinear starts. On one structure close to the final one, rougher runs with fewer k-points give the states these energies in meV per Fe, by the share of Fe–Fe pairs that are opposed: this order (all at 3.86 Å and all at 3.91 Å), −270; none at 3.86 Å and all at 3.91 Å, −179; half at 3.86 Å and half at 3.91 Å, −123; none at 3.86 Å and half at 3.91 Å, −88; parallel, 0. With each relaxed and with the full k-points, this state lies 226 meV per Fe below parallel spins. The list leaves out further states, from −77 up. In the list, the state at 0 is a metal.", "Band gap (revPBE): 0.71 eV, direct, at the zone-boundary point k = (0, 0.5, 0.5). Here k is in the reciprocal axes of the conventional cell."]}, "run_times": {"this_calculation": ["The learned potential PET-OMat, first guess at the structure, which DFT may not use (20 atoms): 7 s on 4 vCPUs (AMD EPYC).", "Our DFT code, revPBE single point, 22 runs: from 6 s (20 atoms, 72 k-points, light settings) to 2.3 min (40 atoms, 36 k-points, spin-polarised, light settings) on 4 vCPUs, summing to 15 min.", "Our DFT code, revPBE single point, 17 runs (spin-polarised): from 10 s (40 atoms, 36 k-points, light settings) to 50 s (20 atoms, 420 k-points) on 16 vCPUs, summing to 6.3 min.", "Our DFT code, revPBE relaxation, 5 runs (20 atoms, spin-polarised): from 44 s (72 k-points, 8 steps) to 4.1 min (180 k-points, 12 steps) on 16 vCPUs, summing to 12 min.", "Our DFT code, revPBE single point with band energies, 2 runs (20 atoms, 180 k-points, spin-polarised): 22 s (bands at 39 k-points) and 31 s (bands at 166 k-points) on 16 vCPUs (AMD EPYC).", "Together these used 6.2 vCPU-hours."]}}